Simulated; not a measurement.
{"formula": "Nb2Mn3Fe", "space_group": "P6_3/mmc", "property": "altermagnetism and spin splitting", "method": {"name": "r²SCAN", "program": "dft", "known_error": "Its classing of a given order agreed with a second analysis for all 137 antiferromagnets in our tests, so it is as sure as the calculated order and structure."}, "notes": ["The remaining notes are on the crystal's structure and ground state.", "r²SCAN puts the magnetic metals Cr, Fe and Co too low in energy beside many of their compounds, so one that has been made can seem unstable, most of all where that element is among its competing phases.", "r²SCAN can give a metal moments that are too large, or that the real one lacks, and can choose the wrong order."], "caution": "The crystal's structure or ground state is in some doubt; see the notes after the results.", "structure": {"cell": {"a": 4.912, "c": 7.965}, "sites": [["Nb", "4f", "1/3", "2/3", 0.0657], ["Mn", "6h", 0.8304, 0.6608, 0.25], ["Fe", "2a", 0, 0, 0]], "relaxed_in": "r²SCAN", "starting_structure": "a calculated one from the Open Quantum Materials Database"}, "values": {"is_altermagnet": false, "largest_spin_moment_within_a_sphere_μB": 2.44, "best_other_order_less_best_altermagnet_meV_per_magnetic_atom": -52}, "ground_state": {"method": "r²SCAN", "program": "dft", "energy_above_hull_meV_per_atom": 34, "magnetic_order": "antiferromagnetic"}, "notes_on_the_results": {"notes": ["In the calculated order, spins are opposed in 2/3 of the Mn–Mn pairs at 2.41 Å and in none of the Fe–Mn pairs at 2.46 Å. The real crystal's pattern can be another.", "It isn't an altermagnet, since a translation takes one spin's atoms to the other's, which makes the two spins' bands the same at every k-point. Of the orders that were searched, the best altermagnet lies 52 meV per Mn or Fe atom higher. That compares the best order of each sort on the structure and k-points of the search's rougher runs, and so leaves out what each gains by relaxing.", "The remaining notes are on the crystal's structure and ground state.", "A non-collinear magnetic order, of which none was calculated, is likely to be lower.", "In its magnetic order, a distortion strains the crystal by up to 1.3% and shifts atoms by up to 0.04 Å, which is averaged out in the structure that is given."]}}